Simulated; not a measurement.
{"material": "amorphous SiO₂/largely crystalline HfO₂ with an oxide layer of 50% Nd and 50% W", "family": "dipole layers between amorphous silica and largely crystalline hafnia", "design": {"dopant": "W", "codopant": "Nd", "share": 50}, "added_cations_1e14_per_cm2": {"Nd": 3.63, "W": 3.63}, "method": "Learned potentials made this structure. NEP89 quenched the two films, and PET-MAD relaxed them, and then, with every mass set to 25 u, melted the middle of the stack at 5000 K, held it at 3200 K for 4.5 ps, cooled it to 1400 K in 9 ps and then to 100 K, and relaxed it. r²SCAN in our DFT code at 500 eV (PAW, Γ point, dipole correction) then relaxed it for up to 12 steps, towards 0.12 eV/Å. Atoms tagged 0 stayed where the potentials put them, and those tagged 2 moved as one body. The undoped stacks' and crystalline oxides' values were calculated beforehand in our DFT code, with the same PAW files. A threshold shift is the vacuum step of a blank, which is the same stack with a layer of HfO₂, less this stack's. The learned potential is poor for open 4f shells, so it melted La in place of Nd, and only the DFT relaxation tells the two apart. There Nd is trivalent, with its 4f electrons held in the core, so their levels are left out of the gap.", "check_against_measurements": "This method missed its check: for six elements, differences between mean shifts were 0.32 V off, where 0.25 was allowed and predicting no change gives 0.44. That supports a large change's direction, and not its size. The other quantities are unchecked. No measured shift was compared for Nd. No measured shift was compared for W.", "limits": "There is no silicon channel, gate metal or fixed charge, and the layer was put at the interface by hand. The potentials have no explicit long-range electrostatics. PET-MAD's energies favour large dipoles more than r²SCAN's do, so it probably exaggerates differences between layers. The slab's free faces can set its gap. The melt's height is fixed by an assumed volume for each oxide, which the added thickness mostly repeats.", "note": "This is one small glass. Its step scatters from glass to glass by 0.6 to 1.2 V, depending on the layer, so only the mean of many is a prediction. A state's shares are as our DFT code divides it among the atoms, and another division would give other shares.", "caution": "Some of these results are doubtful; see the notes after them.", "zero_of_the_shifts": "The blank only adds HfO₂ to HfO₂, which should shift nothing, yet its vacuum step lies 0.26 ± 0.05 V from that of the stack with no layer, for an unknown cause. So the zero of these shifts is unsure by about that much, and those from the blank were mostly more negative than the measured ones.", "threshold_shift_of_all_cells_V": {"mean": -0.322, "standard_error": 0.081, "cells": 128, "mean_from_the_stack_with_no_layer": -0.058}, "r2SCAN": {"vacuum_step_hafnia_less_silica_eV": -1.06, "slab_gap_eV": 2.965, "highest_filled_state_shares": {"Si": 0.0, "O": 0.96, "Hf": 0.04, "W": 0.0, "Nd": 0.0}, "lowest_empty_state_shares": {"Si": 0.0, "O": 0.37, "Hf": 0.08, "W": 0.54, "Nd": 0.01}, "threshold_shift_V": 0.098, "largest_force_left_eV_per_angstrom": 0.062, "dopants": {"Nd": {"effective_coordination_number": 5.39, "oxygen_bond_angstrom": 2.408, "share_of_its_oxygens_on_Si": 0.3, "share_of_its_oxygens_on_Hf": 0.61}, "W": {"effective_coordination_number": 4.46, "oxygen_bond_angstrom": 1.824, "share_of_its_oxygens_on_Si": 0.05, "share_of_its_oxygens_on_Hf": 0.63}}, "Si_O_Si_bridges": 43, "oxygens_on_one_Si": 10, "O_O_bonds": 0}, "structure_from_the_learned_potentials": {"cell_angstrom": [10.5, 10.5, 30.0], "elements": "Si O Si O O Si Si O Si O O O O Si O Si O O O O Si O Si O O Si Si Si O O O O Si O O Si O O O Si O O O Si O Si O O O O O O O Si Si O O O O O O O Si Si Si O Si O O Si O O Hf Hf Hf Hf Hf O O O Hf Hf O Hf Hf O O O O O O Hf O O O O O O Hf Hf O Hf O O O O O O Hf O O O Hf O Hf O Hf Hf O O O O O Hf O Hf O O O O O Hf Hf O Hf Hf O O O O O O O O W O O Nd O Nd O O O O O W Nd O O O Nd W O O O O W O O O", "tags": "11110010100100000000010111100001010100101010001010110011000111111111001122212222211122112112121211111212111212122212112122121212122112212111212211111111111111111111111111", "positions_angstrom": [[7.275, 4.811, 9.099], [5.445, 2.945, 12.448], [2.407, 1.833, 10.517], [6.984, 8.242, 16.882], [0.617, 8.298, 5.784], [5.634, 7.336, 8.465], [5.929, 4.173, 11.581], [6.863, 6.361, 8.915], [8.074, 10.424, 11.932], [8.092, 10.269, 7.861], [0.619, 5.64, 5.92], [5.059, 7.979, 9.872], [3.835, 1.949, 5.294], [0.667, 4.243, 6.75], [4.625, 6.351, 7.639], [8.202, 0.136, 6.266], [4.425, 3.103, 7.536], [7.179, 9.641, 5.454], [0.771, 4.534, 8.349], [8.822, 2.155, 8.495], [4.677, 1.736, 8.374], [6.17, 3.987, 9.983], [8.435, 2.931, 7.128], [2.77, 9.121, 9.45], [8.405, 6.954, 14.916], [3.333, 5.82, 11.286], [3.176, 0.104, 12.894], [1.352, 7.004, 6.38], [7.817, 1.752, 6.143], [5.42, 7.312, 5.293], [9.778, 3.491, 6.428], [0.408, 9.067, 10.534], [3.579, 0.453, 5.937], [4.2, 0.743, 13.941], [2.006, 3.444, 6.318], [3.74, 8.611, 10.62], [9.753, 10.49, 5.786], [1.272, 7.04, 8.014], [7.225, 4.693, 16.794], [5.799, 8.831, 5.859], [4.007, 9.718, 11.761], [2.869, 7.014, 5.832], [1.622, 3.242, 10.567], [7.788, 0.97, 8.909], [6.238, 1.427, 8.698], [0.658, 9.84, 6.282], [8.648, 4.855, 9.961], [2.009, 0.063, 5.728], [0.639, 5.807, 10.507], [0.725, 9.852, 7.891], [8.12, 0.545, 10.431], [10.298, 1.01, 15.438], [3.978, 0.544, 7.515], [3.627, 3.347, 6.14], [1.009, 4.444, 11.415], [1.425, 0.879, 9.702], [5.976, 8.555, 7.452], [4.214, 4.76, 5.541], [7.401, 4.099, 7.651], [2.294, 5.01, 12.262], [8.194, 8.83, 12.002], [3.856, 1.912, 9.778], [8.858, 5.064, 11.573], [1.441, 5.812, 9.084], [9.001, 0.69, 14.525], [4.872, 5.452, 11.669], [1.267, 9.803, 9.405], [9.112, 6.492, 12.217], [4.566, 9.791, 5.376], [4.319, 6.324, 6.036], [2.005, 9.829, 13.722], [2.97, 5.6, 9.687], [6.778, 4.443, 23.175], [9.366, 2.69, 24.274], [4.115, 9.692, 24.267], [4.452, 1.748, 17.126], [9.368, 9.689, 24.271], [8.219, 0.943, 24.699], [5.369, 6.191, 22.691], [2.647, 6.192, 22.886], [1.532, 4.443, 23.178], [6.765, 4.549, 19.143], [2.919, 2.6, 18.765], [10.195, 2.52, 20.602], [9.365, 6.188, 24.273], [5.409, 4.445, 24.65], [7.506, 4.518, 21.012], [7.592, 2.632, 18.556], [0.159, 7.945, 24.64], [4.971, 3.902, 17.751], [0.792, 9.941, 17.764], [1.532, 7.943, 23.17], [1.194, 1.276, 20.804], [8.217, 4.443, 24.702], [5.441, 2.794, 15.617], [0.158, 4.438, 24.648], [5.422, 1.195, 18.824], [7.817, 10.033, 18.816], [4.892, 6.625, 20.644], [5.902, 1.698, 13.905], [6.25, 0.61, 21.023], [6.781, 7.938, 23.172], [0.068, 4.479, 20.654], [2.645, 2.695, 22.89], [9.332, 7.878, 17.65], [2.872, 10.082, 19.548], [3.815, 8.144, 21.262], [0.12, 2.685, 22.692], [3.44, 4.485, 18.881], [7.899, 6.189, 22.88], [8.178, 9.897, 15.167], [5.366, 2.701, 22.691], [6.782, 0.943, 23.172], [2.644, 9.693, 22.878], [1.656, 0.98, 18.757], [5.408, 0.944, 24.639], [1.57, 10.003, 15.847], [4.576, 9.776, 20.497], [8.219, 7.935, 24.699], [4.915, 4.518, 20.265], [7.894, 2.694, 22.885], [2.968, 7.946, 24.697], [6.04, 5.199, 14.309], [4.115, 2.694, 24.276], [5.392, 8.784, 19.039], [1.529, 0.942, 23.172], [10.351, 7.456, 20.3], [2.968, 0.941, 24.698], [3.052, 6.25, 19.74], [0.117, 9.694, 22.686], [5.409, 7.943, 24.643], [4.977, 8.632, 16.289], [7.336, 7.849, 18.902], [2.968, 4.446, 24.707], [4.117, 6.193, 24.276], [9.264, 5.938, 20.905], [5.368, 9.688, 22.683], [7.365, 4.698, 12.165], [8.335, 5.953, 19.088], [5.906, 6.363, 18.87], [0.124, 6.188, 22.693], [7.949, 1.928, 14.738], [0.159, 0.938, 24.646], [7.891, 9.69, 22.89], [1.87, 5.137, 15.727], [10.487, 2.264, 18.592], [6.76, 0.425, 12.681], [6.745, 7.251, 13.051], [2.932, 8.701, 16.49], [9.239, 2.923, 16.657], [5.231, 0.11, 16.382], [5.425, 8.293, 14.456], [8.563, 1.422, 20.666], [10.46, 8.71, 15.316], [0.481, 4.017, 15.589], [7.187, 1.029, 19.498], [1.488, 7.888, 18.837], [2.537, 1.331, 12.038], [1.991, 5.543, 17.502], [6.847, 7.701, 20.971], [0.079, 8.265, 12.568], [5.604, 4.808, 15.952], [10.085, 4.074, 12.074], [9.352, 0.374, 12.941], [4.884, 6.355, 16.464], [3.45, 4.381, 15.385], [8.768, 8.293, 15.992], [2.565, 1.088, 16.745], [1.544, 6.503, 14.711], [3.1, 7.402, 11.539]]}, "structure_after_r2SCAN": {"cell_angstrom": [10.5, 10.5, 30.0], "elements": "Si O Si O O Si Si O Si O O O O Si O Si O O O O Si O Si O O Si Si Si O O O O Si O O Si O O O Si O O O Si O Si O O O O O O O Si Si O O O O O O O Si Si Si O Si O O Si O O Hf Hf Hf Hf Hf O O O Hf Hf O Hf Hf O O O O O O Hf O O O O O O Hf Hf O Hf O O O O O O Hf O O O Hf O Hf O Hf Hf O O O O O Hf O Hf O O O O O Hf Hf O Hf Hf O O O O O O O O W O O Nd O Nd O O O O O W Nd O O O Nd W O O O O W O O O", "tags": "11110010100100000000010111100001010100101010001010110011000111111111001122212222211122112112121211111212111212122212112122121212122112212111212211111111111111111111111111", "positions_angstrom": [[7.272, 4.8, 9.104], [5.406, 3.034, 12.513], [2.377, 1.933, 10.434], [6.912, 8.694, 16.631], [0.617, 8.298, 5.784], [5.634, 7.336, 8.465], [5.929, 4.206, 11.604], [6.863, 6.361, 8.915], [8.074, 10.662, 11.981], [8.092, 10.269, 7.861], [0.619, 5.64, 5.92], [5.089, 8.013, 9.872], [3.835, 1.949, 5.294], [0.667, 4.243, 6.75], [4.625, 6.351, 7.639], [8.202, 0.136, 6.266], [4.425, 3.103, 7.536], [7.179, 9.641, 5.454], [0.771, 4.534, 8.349], [8.822, 2.155, 8.495], [4.677, 1.736, 8.374], [6.194, 3.97, 10.004], [8.435, 2.931, 7.128], [2.779, 9.1, 9.348], [8.368, 7.389, 14.675], [3.347, 5.855, 11.251], [3.095, 0.201, 12.724], [1.352, 7.004, 6.38], [7.817, 1.752, 6.143], [5.42, 7.312, 5.293], [9.778, 3.491, 6.428], [0.49, 9.147, 10.57], [3.579, 0.453, 5.937], [4.048, 0.784, 13.857], [2.006, 3.444, 6.318], [3.723, 8.638, 10.553], [9.753, 10.49, 5.786], [1.272, 7.04, 8.014], [7.128, 5.136, 16.52], [5.799, 8.831, 5.859], [3.945, 9.826, 11.615], [2.869, 7.014, 5.832], [1.541, 3.311, 10.505], [7.788, 0.97, 8.909], [6.238, 1.427, 8.698], [0.658, 9.84, 6.282], [8.663, 4.848, 9.939], [2.009, 0.063, 5.728], [0.637, 5.861, 10.495], [0.725, 9.852, 7.891], [8.097, 0.572, 10.422], [10.3, 1.533, 15.274], [3.978, 0.544, 7.515], [3.627, 3.347, 6.14], [0.998, 4.508, 11.407], [1.473, 0.924, 9.605], [5.976, 8.555, 7.452], [4.214, 4.76, 5.541], [7.401, 4.099, 7.651], [2.319, 5.028, 12.23], [8.312, 9.09, 12.181], [3.854, 1.983, 9.759], [8.844, 5.15, 11.538], [1.435, 5.819, 9.076], [8.983, 1.169, 14.424], [4.894, 5.511, 11.581], [1.297, 9.834, 9.388], [9.021, 6.643, 12.043], [4.566, 9.791, 5.376], [4.319, 6.324, 6.036], [1.864, 9.952, 13.476], [2.966, 5.618, 9.664], [6.632, 4.983, 22.871], [9.219, 3.23, 23.97], [3.969, 10.232, 23.963], [4.384, 2.258, 16.907], [9.221, 10.23, 23.967], [8.072, 1.484, 24.395], [5.222, 6.731, 22.387], [2.501, 6.732, 22.582], [1.385, 4.983, 22.874], [6.664, 5.063, 18.877], [2.774, 3.168, 18.421], [10.091, 3.038, 20.297], [9.218, 6.729, 23.969], [5.263, 4.986, 24.346], [7.407, 5.022, 20.722], [7.484, 3.118, 18.286], [0.012, 8.485, 24.336], [4.908, 4.36, 17.515], [0.74, 10.419, 17.441], [1.385, 8.484, 22.866], [1.089, 1.815, 20.498], [8.071, 4.983, 24.398], [5.268, 3.272, 15.352], [0.012, 4.978, 24.344], [5.306, 1.627, 18.565], [7.737, 10.519, 18.546], [4.751, 7.184, 20.342], [5.794, 1.728, 14.012], [6.143, 1.151, 20.743], [6.634, 8.478, 22.868], [-0.001, 4.998, 20.356], [2.498, 3.235, 22.586], [9.3, 8.347, 17.409], [2.748, 10.6, 19.245], [3.677, 8.693, 20.963], [-0.026, 3.225, 22.388], [3.354, 5.043, 18.561], [7.753, 6.729, 22.576], [8.157, 10.412, 15.123], [5.219, 3.241, 22.387], [6.635, 1.483, 22.868], [2.498, 10.234, 22.575], [1.546, 1.5, 18.439], [5.261, 1.484, 24.335], [1.55, 10.471, 15.56], [4.459, 10.319, 20.193], [8.072, 8.476, 24.395], [4.76, 5.063, 19.977], [7.748, 3.235, 22.581], [2.822, 8.487, 24.393], [5.933, 5.652, 14.066], [3.969, 3.234, 23.972], [5.271, 9.278, 18.77], [1.383, 1.483, 22.868], [10.28, 7.969, 20.01], [2.822, 1.481, 24.394], [2.954, 6.819, 19.372], [-0.029, 10.234, 22.382], [5.262, 8.483, 24.339], [4.978, 9.116, 15.924], [7.228, 8.356, 18.647], [2.821, 4.986, 24.403], [3.97, 6.734, 23.972], [9.203, 6.464, 20.607], [5.221, 10.229, 22.38], [7.369, 4.767, 12.155], [8.229, 6.462, 18.809], [5.807, 6.865, 18.592], [-0.022, 6.728, 22.389], [7.884, 2.36, 14.671], [0.012, 1.478, 24.342], [7.745, 10.23, 22.586], [1.729, 5.687, 15.428], [10.357, 2.754, 18.291], [6.716, 0.616, 12.679], [6.798, 7.435, 12.786], [2.938, 9.2, 16.193], [9.117, 3.437, 16.402], [5.347, 0.705, 15.987], [5.49, 8.654, 14.17], [8.48, 1.894, 20.395], [10.39, 9.166, 15.063], [0.377, 4.531, 15.403], [7.111, 1.521, 19.231], [1.408, 8.431, 18.533], [2.491, 1.487, 11.963], [1.797, 6.254, 17.147], [6.711, 8.24, 20.687], [0.062, 8.361, 12.599], [5.494, 5.254, 15.698], [10.082, 4.221, 12.127], [9.304, 0.853, 12.855], [4.797, 6.823, 16.216], [3.312, 4.889, 15.228], [8.718, 8.738, 15.766], [2.55, 1.539, 16.481], [1.376, 6.94, 14.253], [3.124, 7.441, 11.502]]}, "notes_on_the_results": {"known_limit": "Where our DFT code holds a lanthanide's 4f shell in the core, it uses pslibrary's PAW files with an added f projector. That projector was set by agreement with VASP, so a repeat in VASP isn't wholly independent. "}, "run_times": ["melt and quench of 2 cells with the learned potential PET-MAD, 64 runs (170 atoms): 2,180 to 5,684 s each on 4 vCPUs (AMD EPYC, Intel Xeon).", "r²SCAN relaxation in our DFT code, 128 runs (170 atoms): 143 to 1,262 s each on 16 vCPUs (AMD EPYC, Intel Xeon).", "HSE06 single point in our DFT code, 4 runs (170 atoms): 430 to 771 s each on 16 vCPUs (AMD EPYC, Intel Xeon)."]}